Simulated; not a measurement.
{"formula": "Li2In", "space_group": "Cmcm", "property": "orbital make-up of the electronic states", "method": {"name": "r²SCAN, with Löwdin's projections of the states", "program": "our DFT code", "known_error": "In our tests on 61 crystals, our DFT code and VASP agreed within 0.05 eV on a centre and 1 point on a share nine times in ten, but another choice of orbitals often changes a share by 10 to 60% of itself, and typically moves a centre by 0.1 eV, or by 0.3 for an early metal's d and 0.7 for a metal's p."}, "notes": ["Our DFT code projects the states on free atoms' orbitals, made orthogonal by Löwdin's method, and our own script averages over energy, so counts and shares are approximate.", "A shell's centre is the mean energy of the middle 80% of its filled states, over all its element's atoms, and its marks are the means around their 10% and 90% points. Its count includes its share of the bonds, so a formally empty shell has one too.", "Energies are from the Fermi level, and states are counted down to −17 eV. A shell may have gaps between its marks, so its centre is a mean and needn't be a level. Weight in a distant band can pull a mark far out, and the centre too.", "Densities of states are of both spins, and are converged to about 5%, except beside narrow peaks and in dips. Those at the Fermi level are averaged over about 0.1 eV, so beside a steep edge they take in its tail.", "The rest of the states lies in shells that aren't named, such as most elements' outer s, or in no orbital, as between the atoms. Most metals' empty p shells aren't projected on, so their neighbours' counts and shares take in part of that weight.", "These states are calculated without spin–orbit coupling, which would split In 5p."], "caution": "The crystal's structure or ground state is in some doubt; see the notes after the results.", "structure": {"cell": {"a": 4.736, "b": 9.968, "c": 4.724}, "sites": [["Li", "4c", 0, 0.0895, 0.25], ["Li", "4c", 0, 0.7422, 0.25], ["In", "4c", 0, 0.4132, 0.25]], "relaxed_in": "r²SCAN", "starting_structure": "a calculated one from the Materials Project"}, "values": {"filled_shells": {"In 5s": {"electrons_per_atom": 1.3, "centre_eV": -5.44, "lower_mark_eV": -7.3, "upper_mark_eV": -2.3}, "In 5p": {"electrons_per_atom": 2.8, "centre_eV": -1.74, "lower_mark_eV": -4.8, "upper_mark_eV": -0.4}}, "states_at_the_fermi_level_per_eV_per_atom": 0.25, "mean_states_per_eV_per_atom_in_ranges_from_the_fermi_level": {"−1.5 to 0 eV": 0.39, "−0.3 to 0 eV": 0.28, "0 to 0.3 eV": 0.22, "0 to 1.5 eV": 0.17}, "shares_at_the_fermi_level_percent": {"In 5p": 80, "In 5s": 5, "the rest": 15}, "states_at_the_fermi_level_per_eV_per_atom_of_its_element": {"In 5s": 0.035, "In 5p": 0.59}}, "ground_state": {"method": "r²SCAN", "program": "our DFT code", "energy_above_hull_meV_per_atom": 0, "magnetic_order": "none"}, "notes_on_the_results": {"notes": ["Within 1.5 eV of the Fermi level the density of states, per eV and atom and averaged over about 0.1 eV, is highest (0.45) at −1.15 eV. It stays above half of that from −2.78 to +0.13 eV, which reaches beyond those 1.5 eV. Within 1.5 eV of the Fermi level it is lowest (0.12) at +1.35 eV.", "The remaining notes are on the crystal's structure and ground state.", "Learned potentials relaxed some other structures of this formula and put them higher, and DFT didn't calculate them, so one may still be lower."]}, "run_times": {"this_property": ["Our DFT code, r²SCAN single point with density of states (6 atoms, 8×8×8 k-mesh, 3,150-point k-mesh for the density of states): 10 s on 16 vCPUs (AMD EPYC)."]}}